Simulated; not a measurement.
{"formula": "Ti5MnRu4", "space_group": "P4/mmm", "property": "magnetocrystalline anisotropy and orbital moments", "method": {"name": "r²SCAN with spin–orbit coupling, in the projected form, by second variation, summed by tetrahedra", "program": "dft", "known_error": "On 20 ferromagnetic metals in our tests, given their measured structures and orders, it had the measured easy direction for 16 and the anisotropy constant within a factor of two for 10, but another order can reverse its sign. r²SCAN has no unique form for spins that can tilt. On 60 random magnets with small cells, in the DFT code but with smearing, older PAW data and coarser k-meshes, the spin–orbit part in its multicollinear form, which we trust less, differed from the projected form's by a median of 21%, and had the other sign for 6. In the projected form, second variation came within 10% of self-consistent runs for 56 of the 58 of those that had both."}, "notes": ["The anisotropy is for 0 K, and includes the dipolar energy. We haven't tested the orbital moments against measurements.", "An element's sites are numbered as they come in the structure.", "The remaining notes are on the crystal's structure and ground state.", "r²SCAN can give a metal moments that are too large, or that the real one lacks, and can choose the wrong order."], "caution": "The crystal's structure or ground state is in some doubt; see the notes after the results.", "structure": {"cell": {"a": 3.053, "c": 15.287}, "sites": [["Ti", "1a", 0, 0, 0], ["Ti", "2g", 0, 0, 0.2018], ["Ti", "2g", 0, 0, 0.4027], ["Mn", "1d", 0.5, 0.5, 0.5], ["Ru", "2h", 0.5, 0.5, 0.1004], ["Ru", "2h", 0.5, 0.5, 0.3012]], "relaxed_in": "r²SCAN", "starting_structure": "a calculated one from the Open Quantum Materials Database"}, "values": {"anisotropy_constant_MJ_per_m3": -0.1, "anisotropy_energy_meV_per_magnetic_atom": -0.089, "easy_plane_at_right_angles_to": "c", "direction_is_clear_of_the_k_point_error": true, "orbital_moments_μB": {"spins along c": {"Ti3": -0.005, "Mn": 0.015, "Ru2": 0.007}, "spins along a": {"Ti3": -0.009, "Mn": 0.017, "Ru2": 0.005}}}, "ground_state": {"method": "r²SCAN", "program": "dft", "energy_above_hull_meV_per_atom": 5, "magnetic_order": "ferromagnetic", "kind_of_order_is_decided_in_this_method": false}, "notes_on_the_results": {"notes": ["Spin–orbit coupling is added to the collinear state by second variation. In r²SCAN the spin moments within atomic spheres are Ti3 −0.44, Mn 1.72, Ru2 0.07 μB. The magnetic atoms are taken to be those of Mn.", "The spins lie in the plane at right angles to c. Along c they cost 0.089 meV per magnetic atom more, so K = −0.100 MJ/m³, to within about 0.010 from the k-points and how they are summed.", "In meV per magnetic atom, the energy along a less that along c is made of −0.079 from spin–orbit coupling in second variation with smearing, +0.003 from removing the smearing and −0.013 from the dipolar fields between the atoms (without a sample's shape). Half the change in each element's spin–orbit energy is Ti −0.022, Mn −0.040, Ru −0.018. That splits what two elements cause together equally between them, and would add up to the first part if second order were exact.", "Orbital moments are means over a site's atoms, projected on orthogonalised (Löwdin) atomic orbitals, in second variation, and positive where parallel to the atom's spin.", "The dipolar part is summed over the spin density of the run without spin–orbit coupling. It leaves out each atom's field on itself, taking an atom to be all the points that lie nearest to it. With touching spheres as the atoms, it would be −0.012 meV per magnetic atom, in place of −0.013.", "In its projected form, r²SCAN sees the spin density only along the direction that is being tested, so a tilt of the spins away from that direction has no exchange field.", "The moments in this calculation differ from the ground state's by up to 0.12 μB, so it may be in another electronic state, with another anisotropy.", "The finest k-mesh has 2,304 points. The directions' energies are summed on it by tetrahedra, which have no smearing but converge more slowly with the k-mesh. The density, the spin and orbital moments and the elements' shares have a Gaussian smearing of 0.1 eV. The PAW data and the cutoff, of 528 eV, are the defaults of the DFT code.", "The remaining notes are on the crystal's structure and ground state.", "The magnetic order is undecided, since the lowest states are too close to rank with confidence."]}, "run_times": {"this_property": ["r²SCAN single point (10 atoms, 288 k-points, spin-polarised): 22 s on 4 vCPUs (Intel Xeon).", "NumPy and SciPy, dipolar sum over the spin density: 4 s on 4 vCPUs (Intel Xeon).", "r²SCAN single point with force-theorem magnetic anisotropy, continued from the converged state (10 atoms, 288 k-points, 2,304-point k-mesh for the non-self-consistent bands, spin-polarised): 2.9 min on 4 vCPUs (Intel Xeon).", "Together these used 13 vCPU-minutes."]}}